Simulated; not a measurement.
{"formula": "La3AgIn2", "space_group": "P4/mmm", "property": "magnetic ground state among collinear orders", "method": {"name": "r²SCAN", "program": "dft", "known_error": "On metals with no moment on V to Ni or in an f shell in our tests, it told rightly whether a magnet has a net moment or is an antiferromagnet in 4 of 7, gave moments to 7 of 18 that have no magnetic order, and made weak magnets' moments several times too large. Its competing phases and elements may have used any of our builds. Put on one zero, their energies agreed within 0.13 meV per atom in nine of ten, but about one magnetic run in fifty ended in another state."}, "notes": ["The moments are spins alone, and a site's is that within a sphere whose radius is about 0.4 of its atom's shortest bond.", "A label such as La1 counts that element's sites, in the structure's order."], "caution": "Some of these results are doubtful; see the notes after them.", "structure": {"cell": {"a": 3.76, "c": 12.664}, "sites": [["La", "1a", 0, 0, 0], ["La", "2g", 0, 0, 0.3435], ["Ag", "1d", 0.5, 0.5, 0.5], ["In", "2h", 0.5, 0.5, 0.1747]], "relaxed_in": "r²SCAN", "starting_structure": "a calculated one from the Alexandria database"}, "values": {"magnetic_order": "ferromagnetic", "kind_of_order_is_decided_in_this_method": false, "net_moment_μB_per_formula_unit": 0.4, "magnetisation_T": 0.026, "site_moments_μB": {"La1": -0.08, "La2": 0.13}, "spin_polarisation_at_fermi_level_percent": -8, "list_of_orders": [{"order": "parallel spins", "energy_meV_per_magnetic_atom": 0}, {"order": "weak moments", "energy_meV_per_magnetic_atom": 4.1}, {"order": "no moments", "energy_meV_per_magnetic_atom": 6.4}]}, "ground_state": {"method": "r²SCAN", "program": "dft", "energy_above_hull_meV_per_atom": 19}, "notes_on_the_results": {"notes": ["By their coarse meshes of k-points, the list's energies can be several meV off.", "The polarisation is averaged over about 0.1 eV, and is negative since it favours the minority spin.", "The magnetic order is undecided, since a rougher run with opposed spins, which are slight within the atomic spheres, ended near or below parallel spins and wasn't followed up. The values are for the lowest of the other states. DFT often gives a metal weak moments that the real one lacks, so this one's may not be real.", "No state is clearly lower than this one, of those found from seven collinear starts. The list's distances and energies, per La, are from rougher runs with fewer k-points, on the structure relaxed from parallel spins. With the full k-points, and relaxed only where that promised a gain, the best other state, which has no moments, lies 6.2 meV per La higher. One rougher run, whose opposed spins are slight within the atomic spheres, ended 0.8 meV per La above parallel spins, and isn't counted among the other states. So parallel spins may lead by less or not at all."]}}